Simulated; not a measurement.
{"formula": "NiRh2S4", "space_group": "Fd-3m", "property": "vacancy", "of": {"defect": "Ni vacancy", "charge": 0}, "method": {"name": "r²SCAN supercell, relaxed in a fixed cell", "program": "dft", "known_error": "In 25 pure metals the vacancy's energy was 0.3 eV from the measured one on average and up to 1.1 eV off; no alloy or metallic compound was checked, and of magnetic compounds only two oxides, whose O vacancies were 0.3 and 0.9 eV too high."}, "notes": ["It is in an antiferromagnetic supercell of 84 atoms that repeats every 11.9 Å.", "In the compound the chemical potential of Ni is at most its element's, and wherever it is lower, the vacancy costs less by as much.", "The remaining notes are on the crystal's structure and ground state.", "Without a U, r²SCAN can turn an insulating sulfide or selenide with moments into a metal, as r²SCAN did GaV₄S₈ in our tests, though most such metals had no gap in HSE06 either."], "caution": "The crystal's structure or ground state is in some doubt; see the notes after the results.", "structure": {"origin_choice": 2, "cell": {"a": 9.682}, "sites": [["Ni", "8a", 0.125, 0.125, 0.125], ["Rh", "16d", 0.5, 0.5, 0.5], ["S", "32e", 0.2554, 0.2554, 0.2554]], "relaxed_in": "r²SCAN", "starting_structure": "a calculated one from the Materials Project"}, "values": {"formation_energy_with_its_atom_put_in_its_element_eV": 1.66, "the_same_with_no_atom_moved_eV": 1.76, "element_as": "ferromagnetic fcc Ni (space group Fm-3m)", "change_of_net_moment_muB": 0.5}, "ground_state": {"method": "r²SCAN", "program": "dft", "energy_above_hull_meV_per_atom": 0, "magnetic_order": "antiferromagnetic"}, "notes_on_the_results": {"notes": ["Relaxing moves the nearest atoms: 4 S by 0.06 Å outwards.", "A learned potential (PET-OMat) gave DFT its first guess, and found no other low minimum by pushing the atoms around this vacancy.", "The remaining notes are on the crystal's structure and ground state.", "Only some starts reach its moments, and DFT often gives such a metal moments that the real one lacks, so this one's may not be real."]}, "run_times": {"this_property": ["The learned potential PET-OMat, relaxations of a supercell with a vacancy (83 atoms, 1 defect position): 47 s on 16 vCPUs (AMD EPYC).", "r²SCAN relaxation in a fixed cell, 2 runs (18 k-points, spin-polarised, 4 steps): 2.3 min (83 atoms) and 2.4 min (84 atoms) on 16 vCPUs (AMD EPYC).", "r²SCAN single point, 4 runs (spin-polarised): from 24 s (28 atoms, 54 k-points) to 9.8 min (83 atoms, 5×5×5 k-mesh) on 16 vCPUs (AMD EPYC), summing to 14 min.", "Together these used 5.1 vCPU-hours.", "Its runs, timed or not, include those on the perfect crystal, but not any shared ones behind its element's energy."]}}